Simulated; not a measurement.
{"formula": "Fe2(SeO4)3", "space_group": "R-3", "property": "effective masses", "method": {"name": "r²SCAN+U without spin–orbit coupling or phonons, as the bare bands' conductivity masses, averaged over each edge's carriers at 300 K", "program": "The DFT code and BoltzTraP2 26.3.1"}, "notes": ["A carrier's mass is the harmonic mean over directions.", "The distance to the next band is the least at one k-point, among the states within 0.1 eV of the edge.", "A density-of-states mass is that of one band with both spins which would hold as many carriers.", "The moments are held in their order, which a real crystal may have lost at 300 K. Another order, even of nearly the same energy, can halve or double a heavy mass.", "Values are capped at 50 mₑ. A heavier mass is only rough, and the interpolation's noise can make it far too light.", "These masses can depend strongly on the U, and with the same U two codes differed by a quarter in one of our tests. Real carriers in such a crystal may hop as small polarons, which are left out.", "Coordinates of k are in the reciprocal axes of the conventional cell.", "The remaining notes are on the crystal's structure and ground state.", "In our tests on oxides, the gap in r²SCAN with a U missed measured ones by 0.5 eV on average, and was about as often too wide as too narrow.", "r²SCAN+U can choose the wrong magnetic order, or give one to a crystal that really has none."], "caution": "Some of these results are doubtful; see the notes after them.", "values": {"electron_mass_mₑ": 17, "electron_masses_by_direction_mₑ": {"in the ab plane": 12, "along c": "over 50"}, "electron_density_of_states_mass_mₑ": 15, "effective_density_of_conduction_states_at_300_K_per_cm3": 1.5e+21, "conduction_bottom_at": "near k = (0.66, −0.36, 0.01)", "distance_to_the_next_conduction_band_of_its_spin_eV": 0.0, "distance_to_the_conduction_bottom_of_the_other_spin_eV": 0.01, "hole_mass_mₑ": 25, "hole_masses_by_direction_mₑ": {"in the ab plane": 22, "along c": 32}, "hole_density_of_states_mass_mₑ": 15, "effective_density_of_valence_states_at_300_K_per_cm3": 1.5e+21, "valence_top_at": "zone-boundary point k = (0, 0.5, 1)", "distance_to_the_next_valence_band_of_its_spin_eV": 0.0, "distance_to_the_valence_top_of_the_other_spin_eV": 0.06}, "structure": {"cell": {"a": 8.526, "c": 23.195}, "sites": [["Fe", "6c", 0, 0, 0.1434], ["Fe", "6c", 0, 0, 0.35], ["Se", "18f", 0.0033, 0.2891, 0.7488], ["O", "18f", 0.0138, 0.8092, 0.1888], ["O", "18f", 0.0421, 0.2004, 0.0884], ["O", "18f", 0.0941, 0.2244, 0.3977], ["O", "18f", 0.0976, 0.2209, 0.7003]], "relaxed_in": "r²SCAN+U (U = 2.5 eV on Fe)", "starting_structure": "a guess, made by putting other elements into another crystal's structure, and relaxing or resizing it with learned potentials"}, "ground_state": {"method": "r²SCAN+U", "program": "dft", "energy_above_hull_meV_per_atom": 0, "magnetic_order": "ferrimagnetic"}, "notes_on_the_results": {"notes": ["The conduction band comes within 0.02 eV of its bottom at the zone-boundary point k = (0, 0.5, 1) too.", "Electrons, whose edge lies at a point near k = (0.66, −0.36, 0.01): 12.3 mₑ in the ab plane and 82 along c, with a harmonic mean of 17.2. Their band comes within 0.02 eV of that edge at the zone-boundary point k = (0, 0.5, 1), where the gap counts as direct. Their density-of-states mass, that of one band with both spins which would hold as many carriers as all their valleys do, is 15.0 mₑ. At the edge's own wavevector, the next band of its spin lies 0.12 eV higher. Among the states within 0.1 eV of the edge, that vertical distance falls to zero. The other spin's edge lies about 0.01 eV higher.", "HSE06 puts the conduction bottom near k = (0.65, −0.36, 0.14), so the electrons' masses may differ from these.", "The remaining notes are on the crystal's structure and ground state.", "Its opposed Fe moments are equal, as in an antiferromagnet, and it counts as ferrimagnetic only because no symmetry relates their sites."], "on_the_method": {"known_error": "We have no test on magnets or on bands as narrow as its electrons' and holes', whose masses depend strongly on the functional and the U, and whose real carriers often hop as small polarons."}}, "run_times": {"this_property": ["r²SCAN+U single point with band energies, 5 runs (34 atoms, 98 k-points, spin-polarised): from 22 s (bands at 1 k-point) to 3.4 min (bands at 320 k-points) on 16 vCPUs (AMD EPYC), summing to 8.8 min.", "BoltzTraP2, band interpolation and Boltzmann transport (34 atoms, 32 bands, 172 irreducible k-points): 6 s on 4 vCPUs (AMD EPYC).", "Together these used 2.4 vCPU-hours."]}}